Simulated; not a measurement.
{"formula": "Ca3Y3Ge4", "space_group": "Amm2", "property": "orbital make-up of the electronic states", "method": {"name": "r²SCAN, with Löwdin's projections of the states", "program": "our DFT code", "known_error": "In our tests on 61 crystals, our DFT code and VASP agreed within 0.05 eV on a centre and 1 point on a share nine times in ten, but another choice of orbitals often changes a share by 10 to 60% of itself, and typically moves a centre by 0.1 eV, or by 0.3 for an early metal's d and 0.7 for a metal's p."}, "notes": ["Our DFT code projects the states on free atoms' orbitals, made orthogonal by Löwdin's method, and our own script averages over energy, so counts and shares are approximate.", "A shell's centre is the mean energy of the middle 80% of its filled states, over all its element's atoms, and its marks are the means around their 10% and 90% points. Its count includes its share of the bonds, so a formally empty shell has one too.", "Energies are from the Fermi level, and states are counted down to −17 eV. A shell may have gaps between its marks, so its centre is a mean and needn't be a level. Weight in a distant band can pull a mark far out, and the centre too.", "Densities of states are of both spins, and are converged to about 5%, except beside narrow peaks and in dips. Those at the Fermi level are averaged over about 0.1 eV, so beside a steep edge they take in its tail.", "The rest of the states lies in shells that aren't named, such as most elements' outer s, or in no orbital, as between the atoms. Most metals' empty p shells aren't projected on, so their neighbours' counts and shares take in part of that weight.", "The empty d shell of Ca is projected on for the shares, and not for the counts.", "The d shells of Ca and Y are wide enough to take in part of the neighbours' states, so their weight in the filled states and at the Fermi level can be too high."], "structure": {"cell": {"a": 4.345, "b": 10.677, "c": 10.867}, "sites": [["Ca", "2a", 0, 0, 0], ["Ca", "4e", 0.5, 0.247, 0.0747], ["Y", "2a", 0, 0, 0.6515], ["Y", "4d", 0, 0.1751, 0.3263], ["Ge", "2b", 0.5, 0, 0.2153], ["Ge", "2b", 0.5, 0, 0.4481], ["Ge", "4e", 0.5, 0.1199, 0.8199]], "relaxed_in": "r²SCAN", "starting_structure": "a calculated one from the Alexandria database"}, "values": {"filled_shells": {"Y 4d": {"electrons_per_atom": 2.1, "centre_eV": -1.58, "lower_mark_eV": -6.2, "upper_mark_eV": -0.2}, "Ge 4s": {"electrons_per_atom": 1.5, "centre_eV": -8.25, "lower_mark_eV": -9.7, "upper_mark_eV": -5.7}, "Ge 4p": {"electrons_per_atom": 3.5, "centre_eV": -2.07, "lower_mark_eV": -4.3, "upper_mark_eV": -0.6}}, "states_at_the_fermi_level_per_eV_per_atom": 0.44, "mean_states_per_eV_per_atom_in_ranges_from_the_fermi_level": {"−1.5 to 0 eV": 0.62, "−0.3 to 0 eV": 0.76, "0 to 0.3 eV": 0.31, "0 to 1.5 eV": 0.56}, "shares_at_the_fermi_level_percent": {"Y 4d": 43, "Ca 3d": 22, "Ge 4p": 20, "the rest": 14}, "states_at_the_fermi_level_per_eV_per_atom_of_its_element": {"Ca 3d": 0.31, "Y 4d": 0.63, "Ge 4s": 0.003, "Ge 4p": 0.22}}, "ground_state": {"method": "r²SCAN", "program": "our DFT code", "energy_above_hull_meV_per_atom": 88, "magnetic_order": "none"}, "notes_on_the_results": {"notes": ["Within 1.5 eV of the Fermi level the density of states, per eV and atom and averaged over about 0.1 eV, is highest (1.04) at −0.30 eV. It stays above half of that from −0.42 to −0.08 eV. Within 1.5 eV of the Fermi level it is lowest (0.21) at +0.40 eV."]}, "run_times": {"this_property": ["Our DFT code, r²SCAN single point with density of states, 2 runs (10 atoms, 200 k-points, 1,215-point k-mesh for the density of states): 32 to 65 s each on 16 vCPUs (AMD EPYC).", "Of these, the runs added for the analysis of the shells (methods run: r²SCAN) used 8.5 vCPU-minutes.", "Of these, the runs added for the analysis of the Fermi level (methods run: r²SCAN) used 17 vCPU-minutes.", "A calculation may also rest on runs that weren't added for it."]}}